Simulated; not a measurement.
{"formula": "Ti6Pd5Pt", "space_group": "Cmmm", "property": "magnetic ground state among collinear orders", "method": {"name": "r²SCAN", "program": "dft", "known_error": "On metals with no moment on V to Ni or in an f shell in our tests, it told rightly whether a magnet has a net moment or is an antiferromagnet in 4 of 7, gave moments to 7 of 18 that have no magnetic order, and made weak magnets' moments several times too large. Its competing phases and elements may have used any of our builds. Put on one zero, their energies agreed within 0.13 meV per atom in nine of ten, but about one magnetic run in fifty ended in another state."}, "notes": ["The moments are spins alone, and a site's is that within a sphere whose radius is about 0.4 of its atom's shortest bond.", "A label such as Ti1 counts that element's sites, in the structure's order.", "The values with spin–orbit coupling rest on a further run, with no atom moved and the spins started along c. All the others leave it out.", "r²SCAN can give a metal moments that are too large, or that the real one lacks, and can choose the wrong order."], "caution": "Some of these results are doubtful; see the notes after them.", "values": {"magnetic_order": "antiferromagnetic", "kind_of_order_is_decided_in_this_method": true, "net_moment_μB_per_formula_unit": 0.0, "site_moments_μB": {"Ti1": [0.63, -0.63], "Ti2": [0.64, -0.64]}, "with_spin_orbit": {"sizes_of_spin_moments_μB": {"Ti": 0.63}}, "without_it_on_the_same_k_points": {"sizes_of_spin_moments_μB": {"Ti": 0.63}}, "list_of_orders": [{"order": "the ground state's order (spins opposed in none of the Ti1–Ti2 pairs at 2.83 Å, none of the Ti2–Ti2 pairs at 2.84 Å, all of the Ti1–Ti1 pairs at 3.82 Å and all of the Ti2–Ti2 pairs at 3.85 Å)", "energy_meV_per_magnetic_atom": -8.3}, {"order": "spins opposed in none of the Ti1–Ti2 pairs at 2.83 Å, none of the Ti2–Ti2 pairs at 2.84 Å, all of the Ti1–Ti1 pairs at 3.82 Å and half of the Ti2–Ti2 pairs at 3.85 Å", "energy_meV_per_magnetic_atom": -5.1}, {"order": "spins opposed in none of the Ti1–Ti2 pairs at 2.83 Å, none of the Ti2–Ti2 pairs at 2.84 Å, none of the Ti1–Ti1 pairs at 3.82 Å and half of the Ti2–Ti2 pairs at 3.85 Å", "energy_meV_per_magnetic_atom": -4.0}, {"order": "parallel spins", "energy_meV_per_magnetic_atom": 0}, {"order": "spins opposed in all of the Ti1–Ti2 pairs at 2.83 Å, none of the Ti2–Ti2 pairs at 2.84 Å, all of the Ti1–Ti1 pairs at 3.82 Å and all of the Ti2–Ti2 pairs at 3.85 Å (0.2 to 0.6 μB on Ti)", "energy_meV_per_magnetic_atom": 29}]}, "structure": {"cell": {"a": 4.007, "b": 12.02, "c": 7.683}, "sites": [["Ti", "4k", 0, 0, 0.2518], ["Ti", "8n", 0, 0.3339, 0.2504], ["Pd", "2b", 0.5, 0, 0], ["Pd", "4i", 0, 0.1666, 0], ["Pd", "4j", 0, 0.1675, 0.5], ["Pt", "2c", 0.5, 0, 0.5]], "relaxed_in": "r²SCAN", "starting_structure": "a calculated one from the Alexandria database"}, "ground_state": {"method": "r²SCAN", "program": "dft", "energy_above_hull_meV_per_atom": 26}, "notes_on_the_results": {"notes": ["By their coarse meshes of k-points, the list's energies can be several meV off.", "Spins are parallel out to 2.84 Å, and opposed in all of the Ti1–Ti1 pairs at 3.81 Å and in all of the Ti2–Ti2 pairs at 3.84 Å. The spins form alternating (001) layers, 3.9 Å apart.", "This is the lowest state found from 34 collinear starts. The list's distances and energies, per Ti, are from rougher runs with fewer k-points, on the structure relaxed from parallel spins. With the two compared states relaxed and with the full k-points, this state lies 10.1 meV per Ti below parallel spins. The list leaves out further states, from +11.3 up."]}}